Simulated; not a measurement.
{"formula": "W6PCl17", "space_group": "C2", "property": "effective masses", "method": {"name": "r²SCAN+U+rVV10 without spin–orbit coupling or phonons, as the bare bands' conductivity masses, averaged over each edge's carriers at 300 K", "program": "The DFT code and BoltzTraP2 26.3.1"}, "notes": ["A carrier's mass is the harmonic mean over directions.", "The distance to the next band is the least at one k-point, among the states within 0.1 eV of the edge.", "Spin–orbit coupling on its heavy atoms can change the masses markedly.", "The moments are held in their order, which a real crystal may have lost at 300 K. Another order, even of nearly the same energy, can halve or double a heavy mass.", "Values are capped at 50 mₑ. A heavier mass is only rough, and the interpolation's noise can make it far too light.", "These masses can depend strongly on the U, and with the same U two codes differed by a quarter in one of our tests. Real carriers in such a crystal may hop as small polarons, which are left out.", "The remaining notes are on the crystal's structure and ground state.", "The crystal's structure is within 0.1 Å of space group Imm2.", "The magnetic orders were compared without spin–orbit coupling, which is strong on W, and can change which is lowest.", "r²SCAN+U+rVV10 can choose the wrong magnetic order, or give one to a crystal that really has none.", "With a U, an order of the d orbitals can distort a crystal far more than it really does."], "caution": "Some of these results are doubtful; see the notes after them.", "structure": {"cell": {"a": 17.694, "b": 9.91, "c": 7.013, "beta": 113.08}, "sites": [["W", "4c", 0.0003, 0, 0.2308], ["W", "4c", 0.0871, 0.4127, 0.088], ["W", "4c", 0.1509, 0.1382, 0.1486], ["P", "2a", 0, 0.1921, 0], ["Cl", "2a", 0, 0.816, 0], ["Cl", "2b", 0, 0.1617, 0.5], ["Cl", "2b", 0, 0.8321, 0.5], ["Cl", "4c", 0.0005, 0.5162, 0.7531], ["Cl", "4c", 0.1477, 0.9683, 0.3961], ["Cl", "4c", 0.1479, 0.9699, 0.8978], ["Cl", "4c", 0.1682, 0.3054, 0.42], ["Cl", "4c", 0.1684, 0.3078, 0.9147], ["Cl", "4c", 0.1726, 0.6023, 0.1712], ["Cl", "4c", 0.2075, 0.6198, 0.7059]], "relaxed_in": "r²SCAN+U+rVV10 (U = 3 eV on W)", "starting_structure": "a calculated one from the Materials Project"}, "values": {"electron_mass_mₑ": 42, "electron_masses_by_direction_mₑ": {"at 4° from the normal to the ab plane": 26, "at 4° from a": 44, "along b": "over 50"}, "electron_density_of_states_mass_mₑ": 14, "effective_density_of_conduction_states_at_300_K_per_cm3": 1.4e+21, "distance_to_the_next_conduction_band_of_its_spin_eV": 0.0, "hole_mass_mₑ": 15, "hole_masses_by_direction_mₑ": {"at 16° from the normal to the bc plane": 10, "along b": 16, "at 16° from c": 31}, "hole_density_of_states_mass_mₑ": 8.6, "effective_density_of_valence_states_at_300_K_per_cm3": 6.3e+20, "distance_to_the_next_valence_band_of_its_spin_eV": 0.0}, "ground_state": {"method": "r²SCAN+U+rVV10", "program": "dft", "energy_above_hull_meV_per_atom": 137, "magnetic_order": "antiferromagnetic"}, "notes_on_the_results": {"notes": ["Electrons: 26.1 mₑ at 4° from the normal to the ab plane, 44.1 at 4° from a and 100 along b, with a harmonic mean of 42.4. Their density-of-states mass, with all bands and valleys, is 14.4 mₑ. At the edge's own wavevector, the next band of its spin lies 0.04 eV higher. Among the states within 0.1 eV of the edge, that vertical distance falls to zero.", "The magnetic cell is twice as large as the crystal's primitive cell. That folds the bands, so the next band can be the same one, brought from another wavevector.", "The remaining notes are on the crystal's structure and ground state.", "The crystal's relaxation began in space group Imm2 with 24 atoms in the primitive cell, and didn't keep that symmetry.", "The lowest calculated mixture of competing phases rests on the fitted energy of W, with which that metal's compounds are usually off by 0.1 eV for each of its atoms, and seldom by over 0.3. Alloys and other metal-rich compounds of W are left out in r²SCAN+U+rVV10, and one of them might lower the mixture.", "The gap in r²SCAN+U+rVV10 may be too narrow, but a U on Mo or W can also open a gap in a crystal that is really a metal.", "A U works against bonds between atoms of Mo or W, and favours moments in their place: in our tests with r²SCAN, it removed the pairs of MoO₂'s measured structure, and took the real La₂Mo₂O₇ from 9 to 67 meV per atom above the hull. Here such atoms have moments and lie near enough to bond, so those moments, the structure and any gap may be false, and the crystal may seem more stable than it is."], "on_the_method": {"known_error": "We have no test on magnets or on bands as narrow as its electrons' and holes', whose masses depend strongly on the functional and the U, and whose real carriers often hop as small polarons."}}, "run_times": {"this_property": ["r²SCAN+U+rVV10 single point with band energies, 7 runs (48 atoms, 48 k-points, spin-polarised): from 97 s (bands at 2 k-points) to 9.7 min (bands at 160 k-points) on 16 vCPUs (AMD EPYC), summing to 49 min.", "BoltzTraP2, band interpolation and Boltzmann transport (48 atoms, 16 bands, 148 irreducible k-points): 3 s on 4 vCPUs (Intel Xeon).", "Together these used 13 vCPU-hours."]}}